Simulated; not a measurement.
{"formula": "Nb4CoSi", "space_group": "P4/mcc", "property": "vacancy", "of": {"defect": "Nb vacancy", "charge": 0}, "method": {"name": "r²SCAN supercell, relaxed in a fixed cell", "program": "dft", "known_error": "In 25 pure metals the vacancy's energy was 0.3 eV from the measured one on average and up to 1.1 eV off; no alloy or metallic compound was checked, and of magnetic compounds only two oxides, whose O vacancies were 0.3 and 0.9 eV too high."}, "notes": ["It is in a supercell of 48 atoms that repeats every 10.0 Å.", "The remaining notes are on the crystal's structure and ground state.", "r²SCAN puts the magnetic metals Cr, Fe and Co too low in energy beside many of their compounds, so one that has been made can seem unstable, most of all where that element is among its competing phases."], "caution": "Some of these results are doubtful; see the notes after them.", "structure": {"cell": {"a": 6.184, "c": 4.999}, "sites": [["Nb", "8m", 0.1519, 0.3324, 0], ["Co", "2a", 0, 0, 0.25], ["Si", "2c", 0.5, 0.5, 0.25]], "relaxed_in": "r²SCAN", "starting_structure": "a calculated one from the Materials Project"}, "values": {"formation_energy_with_its_atom_put_in_its_element_eV": 3.54, "the_same_with_no_atom_moved_eV": 3.84, "element_as": "bcc Nb (space group Im-3m)", "change_of_net_moment_muB": 0.0}, "ground_state": {"method": "r²SCAN", "program": "dft", "energy_above_hull_meV_per_atom": 25, "magnetic_order": "none"}, "notes_on_the_results": {"notes": ["Relaxing moves the nearest atoms: 2 Co by 0.07 Å inwards; 2 Si by 0.03 Å inwards; 3 Nb by 0.13 Å inwards on average.", "A learned potential (PET-OMat) gave DFT its first guess, and found no other low minimum by pushing the atoms around this vacancy.", "The crystal lies above a mixture that has elemental Nb, so Nb's chemical potential in it may be above the element's, which would raise the energy by as much."]}, "run_times": {"this_property": ["The learned potential PET-OMat, relaxations of a supercell with a vacancy (47 atoms, 1 defect position): 22 s on 16 vCPUs (AMD EPYC).", "r²SCAN relaxation in a fixed cell, 2 runs (3×3×3 k-mesh): 20 s (48 atoms, 4 steps) and 36 s (47 atoms, 5 steps) on 16 vCPUs (AMD EPYC).", "r²SCAN single point, 4 runs (47 atoms): from 27 s (3×3×3 k-mesh) to 3.4 min (192 k-points) on 16 vCPUs, summing to 7.8 min.", "r²SCAN single point, 2 runs (12 atoms): 12 s (108 k-points) and 38 s (768 k-points) on 4 vCPUs (Intel Xeon).", "Together these used 2.5 vCPU-hours.", "Its runs, timed or not, include those on the perfect crystal, but not any shared ones behind its element's energy."]}}